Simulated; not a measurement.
{"formula": "Ti2FeRh2CuAl2", "space_group": "P-4m2", "property": "phonon-limited electrical resistivity", "method": {"name": "An attempt at harmonic phonons and their coupling to each spin's electrons by linear response in PBEsol, without spin–orbit coupling", "program": "dft", "known_error": "It leaves out magnons and disorder of the spins, and in our tests it gave 0.24 to 0.79 times the measured resistivities of seven magnets that are ordered at 300 K, and Fe's current a polarisation of 21%, against 77% measured in a film (arXiv:2412.20531)."}, "notes": ["It's in PBEsol since we don't run r²SCAN's linear response on magnets.", "The remaining notes are on the crystal's structure and ground state.", "r²SCAN puts the magnetic metals Cr, Fe and Co too low in energy beside many of their compounds, so one that has been made can seem unstable, most of all where that element is among its competing phases.", "r²SCAN can give a metal moments that are too large, or that the real one lacks, and can choose the wrong order."], "values": {"resistivity_300K_microohm_cm": null}, "structure": {"cell": {"a": 4.24, "c": 6.038}, "sites": [["Ti", "2g", 0, 0.5, 0.2414], ["Fe", "1a", 0, 0, 0], ["Rh", "1b", 0.5, 0.5, 0], ["Rh", "1d", 0, 0, 0.5], ["Cu", "1c", 0.5, 0.5, 0.5], ["Al", "2g", 0, 0.5, 0.7509]], "relaxed_in": "r²SCAN", "starting_structure": "a calculated one from the Open Quantum Materials Database"}, "ground_state": {"method": "r²SCAN", "program": "dft", "energy_above_hull_meV_per_atom": 12, "magnetic_order": "antiferromagnetic"}, "notes_on_the_results": {"notes": ["No value is given. PBEsol loses its moments, so the response would be of another state than the ground state's. Either state may be the real one."]}, "run_times": {"this_property": ["PBEsol single point, 3 runs (16 atoms): from 16 s (48 k-points, spin-polarised) to 75 s (432 k-points, spin-polarised) on 4 vCPUs (Intel Xeon), summing to 1.9 min.", "PBEsol relaxation (16 atoms, 192 k-points, 6 steps): 10 s on 16 vCPUs (Intel Xeon).", "Together these used 10 vCPU-minutes."]}}